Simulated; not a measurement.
{"formula": "HfTiNb", "space_group": "C2/m", "property": "optical response and colour of a metal", "method": {"name": "r²SCAN", "program": "dft", "known_error": "In our tests on 21 metals, its reflectance near 633 nm missed the measured one by 4 percentage points in the median, but by 19 to 28 in copper, TiN and AuAl₂, and in an earlier test by 38 in VN."}, "notes": ["The spectrum is that of independent particles, without local fields or spin–orbit coupling. The free electrons' damping isn't calculated, but taken as 0.1 eV. The transitions between bands are smeared by 0.1 eV, and their lifetimes, which would smooth peaks and dips, are left out.", "A reflectance is a flat surface's at normal incidence, and the colour is that of its mirror reflection in daylight. They and ε are means over polarisations. The film is free-standing and has that mean ε, and the sunlight is AM1.5G. The sphere is far smaller than the wavelength, and a value for a range is a mean over photon energy.", "The lowest plasmon is taken as the first energy at which ε₁ rises through zero with an ε₂ under 2, or under 5 if that zero is sharp. The strongest peak of energy loss can lie far higher. Over 8 eV ε₁ often grazes zero, so the plasmon can be many eV wide, and another zero could have counted. Its energy hasn't been tested against measurement."], "structure": {"cell": {"a": 10.082, "b": 4.706, "c": 5.932, "beta": 124.72}, "sites": [["Hf", "4i", 0.1709, 0, 0.2619], ["Ti", "4i", 0.4667, 0, 0.2209], ["Nb", "4i", 0.1422, 0, 0.7426]], "relaxed_in": "r²SCAN", "starting_structure": "a calculated one from the Alexandria database"}, "values": {"unscreened_plasma_energy_of_free_electrons_eV": 3.5, "least_unscreened_plasma_energy_over_polarisations_eV": 3.17, "polarisation_of_plasmon_and_onset": "in the direction in which the crystal conducts best", "lowest_plasmon_eV": 13.24, "interband_onset_eV": null, "reflectance_percent": {"450 nm": 53, "550 nm": 53, "633 nm": 54, "650 nm": 54}, "permittivity_at_633_nm": {"ε1": 0.57, "ε2": 20}, "interband_ε2": {"0.5 eV": 102, "0.75 eV": 74, "1 eV": 57, "1.25 eV": 36, "1.5 eV": 25, "2 eV": 20, "3 eV": 18, "5 eV": 8.9}, "colour_CIELAB": {"L*": 78, "a*": 0, "b*": 0, "C*": 0}, "sunlight_absorbed_by_an_opaque_piece_percent": 38, "daylight_through_a_10_nm_film_percent": 21, "width_of_hyperbolic_range_eV": 0.0, "absorption_of_a_small_sphere_in_water_um2_per_um3": {"400 to 700 nm": 13, "700 to 1350 nm": 4.7}, "mean_interband_ε2_from_800_to_2500_nm": 56}, "ground_state": {"method": "r²SCAN", "program": "dft", "energy_above_hull_meV_per_atom": 69, "magnetic_order": "none"}, "notes_on_the_results": {"notes": ["The free electrons' plasma energy is 3.50 eV (4.0 at 7° from c, 3.3 nearly perpendicular to the bc plane and 3.2 along b). The plasmon is given for light polarised in the direction in which the crystal conducts best. That polarisation's ε₁ first rises through zero at 1.98 eV, but with an ε₂ of 18 that is too damped to count as a plasmon. The lowest zero that is sharp, or has little loss, is the plasmon at 13.24 eV.", "For light polarised in the direction in which the crystal conducts best, the ε₂ of the transitions between bands is already over 1 at 0.3 eV, the lowest energy that is looked at, so no onset is given. A clear window, in which it stays under 1 just above the plasmon, is looked for only where the plasmon lies under 5 eV.", "At 633 nm, by axis, ε is −0.68 + 18i nearly perpendicular to the ab plane, −0.30 + 21i along b and 2.7 + 22i at 4° from a. Depending on the polarisation, the reflectance runs from 52 to 55%, a contrast of 3 points.", "The absorption of a small sphere of it in water has no strong, clear peak between 0.5 and 5 eV, but rises to 54 μm² per μm³ by 5 eV. The sphere's plasmon needs ε₁ near −3.5 and a small ε₂.", "From 3.35 eV to 3.85 eV, ε₁ is negative for one polarisation and positive for another, and that is the widest of several such stretches. But to count as hyperbolic it has to be larger in size than ε₂ in both, and no such range is 0.05 eV wide. Within that stretch it comes nearest at 3.60 eV, where ε is −2.0 + 17i along b and 1.3 + 15i at 11° from c."]}, "run_times": {"this_property": ["r²SCAN single point with independent-particle optics (6 atoms, 576 k-points, 288-point k-mesh for the optics, 116 bands, k·p interpolation between the k-points): 2.7 min on 4 vCPUs (Intel Xeon)."]}}